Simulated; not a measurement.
{"formula": "Nb3Au2", "space_group": "I4/mmm", "property": "core-level shift in X-ray photoemission", "of": {"line": "Nb 3d", "reference": "niobium, in space group 229"}, "method": {"name": "r²SCAN without spin–orbit coupling, with a core electron lifted to the Fermi level on one atom in a supercell of 45 atoms, and the valence electrons relaxed (ΔSCF). Our own script subtracts the reference crystal's result", "program": "VASP 6.6.1", "known_error": "In our tests on 43 lines of metals it missed the measured shifts by 0.3 eV on average, and Pd's and Pt's in intermetallics were about 0.6 too high."}, "notes": ["The sites of Nb are numbered as the structure lists them, and a value without a site is the mean over its atoms.", "A positive shift is a higher binding energy than the reference's. The initial-state part is from the level's depth in the ground state, and the screening part is positive where the hole is screened less well than in the reference. Satellites, vibrations and surfaces are left out.", "The level's depth is from the crystal's own cell, and the screening part from two runs of the supercell with the same settings, with the hole and without. There the hole's atom is a species of its own, and the others may have softer PAW files.", "The reference was calculated at its measured structure."], "values": {"binding_energy_from_the_fermi_level_eV": 202.96, "binding_energy_shift_eV": 0.66, "initial_state_part_eV": 0.7, "screening_part_eV": -0.04, "binding_energy_from_the_fermi_level_by_site_eV": {"Nb1": 202.53, "Nb2": 203.18}, "binding_energy_shift_by_site_eV": {"Nb1": 0.23, "Nb2": 0.88}, "initial_state_part_by_site_eV": {"Nb1": 0.13, "Nb2": 0.99}, "screening_part_by_site_eV": {"Nb1": 0.1, "Nb2": -0.11}, "counted_from": "the Fermi level", "reference_counted_from": "the Fermi level"}, "structure": {"cell": {"a": 3.403, "c": 15.275}, "sites": [["Nb", "2a", 0, 0, 0], ["Nb", "4e", 0, 0, 0.3999], ["Au", "4e", 0, 0, 0.1995]], "relaxed_in": "r²SCAN", "starting_structure": "a measured one from the Crystallography Open Database"}, "ground_state": {"method": "r²SCAN", "program": "our DFT code", "energy_above_hull_meV_per_atom": 0, "magnetic_order": "none"}, "run_times": {"this_property": ["VASP, r²SCAN ground state with its core levels, 2 runs: 19 s (1 atom, 23×23×23 k-mesh) and 96 s (5 atoms, 1,125 k-points) on 16 vCPUs (AMD EPYC).", "VASP, r²SCAN ΔSCF core-level binding energy from a ground state and a core-hole run, 3 runs: from 7.2 min (27 atoms, 4×4×4 k-mesh) to 12 min (45 atoms, 3×3×3 k-mesh) on 16 vCPUs, summing to 28 min.", "Together these used 8.1 vCPU-hours.", "Its runs, timed or not, include those on its reference."]}}